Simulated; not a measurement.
{"formula": "SiTe2", "space_group": "I-42d", "property": "quasiparticle band gap", "method": {"name": "G₀W₀ from r²SCAN, without phonons or spin–orbit coupling, but for the values that name the coupling", "program": "dft", "known_error": "In our tests on 16 semiconductors with heavy atoms, none an oxide, G₀W₀ from r²SCAN missed the measured band gap by 0.2 eV on average without spin–orbit coupling, and by 0.13 with it."}, "notes": ["For the gap with spin–orbit coupling, each band edge is moved as the coupling moves it in r²SCAN.", "The DFT code gives the quasiparticle levels, and our own scripts extrapolate them in plane waves and k-points and interpolate them onto a denser mesh of k-points.", "Coordinates of k are in the reciprocal axes of the conventional cell."], "caution": "Some of these results are doubtful; see the notes after them.", "structure": {"cell": {"a": 6.337, "c": 9.912}, "sites": [["Si", "4a", 0, 0, 0], ["Te", "8d", 0.2403, 0.25, 0.125]], "relaxed_in": "r²SCAN+rVV10", "starting_structure": "a calculated one from the Open Quantum Materials Database"}, "values": {"band_gap_eV": 1.9, "gap_type": "indirect", "valence_top_at": "Γ", "conduction_bottom_at": "near k = (0, 0, 0.9)", "least_direct_gap_eV": 2.45, "least_direct_gap_at": "Γ", "numerical_error_eV": 0.06, "quasiparticle_weight_at_valence_top": 0.77, "quasiparticle_weight_at_conduction_bottom": 0.78, "gap_between_the_same_states_in_r²SCAN_eV": 1.2, "gap_between_the_same_states_with_bare_exchange_eV": 6.2, "band_gap_with_spin_orbit_eV": 1.75, "least_direct_gap_with_spin_orbit_eV": 2.28}, "ground_state": {"method": "r²SCAN+rVV10", "program": "dft", "energy_above_hull_meV_per_atom": 3, "band_gap_eV": 1.17, "band_gap_with_spin_orbit_eV": 1.0, "magnetic_order": "none"}, "notes_on_the_results": {"notes": ["Those differ slightly, which adds to the error of any difference between the runs, and can by itself fail a check.", "G₀W₀ starts from r²SCAN without rVV10, whose gap on this structure is 1.20 eV.", "On 64 k-points, with the screening and the empty bands cut off at 100 eV, G₀W₀'s gap is an unconverged 1.78 eV. Extrapolating the mesh, from 32 and 64 points, changes that by +0.01 eV. Extrapolating the basis, by runs with harder PAW files and cutoffs of up to 260 eV on a coarser mesh, and by a remainder that is fitted to higher cutoffs in small cells, changes it by +0.11 eV. An edge lies between the mesh's points, where the correction is interpolated. The numerical error is about ±0.06 eV, mostly from the basis."]}, "run_times": {"this_property": ["G₀W₀@r²SCAN quasiparticle energies with their ground state, 2 runs (6 atoms, 488 bands, 100 eV screening cutoff): 10 s (4 k-points) and 45 s (32 k-points) on 4 vCPUs (Intel Xeon).", "G₀W₀@r²SCAN quasiparticle energies with their ground state (6 atoms, 4×4×4 k-mesh, 488 bands, 100 eV screening cutoff): 19 s on 16 vCPUs (Intel Xeon).", "G₀W₀@r²SCAN quasiparticle energies with their ground state, 3 runs (6 atoms, 4 k-points): from 68 s (522 bands, 105 eV screening cutoff) to 19 min (1,931 bands, 260 eV screening cutoff) on 4 vCPUs (Intel Xeon), summing to 23 min.", "r²SCAN+rVV10 single point with band energies, 2 runs (6 atoms, 75 k-points): 8 s (bands at 10 k-points) and 10 s (bands at 4 k-points) on 4 vCPUs (Intel Xeon).", "r²SCAN single point, 2 runs (6 atoms): 6 s (75 k-points) and 10 s (200 k-points) on 4 vCPUs (AMD EPYC).", "r²SCAN single point with band energies, 3 runs (6 atoms, 75 k-points): from 8 s (bands at 19 k-points) to 14 s (bands at 59 k-points) on 4 vCPUs (AMD EPYC), summing to 30 s.", "r²SCAN+SOC single point with band energies (6 atoms, 75 k-points, with a search for the band edges over many further k-points): 17 s on 16 vCPUs (Intel Xeon).", "r²SCAN single point with band energies (6 atoms, 75 k-points, bands at 4 k-points): 8 s on 4 vCPUs (Intel Xeon).", "Together these used 1.9 vCPU-hours."]}}